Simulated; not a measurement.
{"material": "K₀.₅Ag₀.₅TaO₃/KTa₀.₅Nb₀.₅O₃ on DyScO₃(001)", "family": "junctions of perovskite oxides", "design": {"substrate": "DyScO3", "face": "001", "first": "K0.5Ag0.5TaO3", "second": "KTa0.5Nb0.5O3"}, "junction": "K₀.₅Ag₀.₅TaO₃/KTa₀.₅Nb₀.₅O₃ on DyScO₃(001)", "structure": "perovskite", "substrate": "DyScO₃", "face": "(001)", "method": {"program": "dft", "version": "0.2.0 for most permittivities and relaxations of superlattices", "settings": "PAW at 520 eV. Each layer is relaxed in r²SCAN as a strained bulk crystal. Its band edges are those of a dielectric-dependent hybrid, which is PBE0 with its share of exact exchange set once to the inverse of the layer's electronic permittivity in r²SCAN. r²SCAN adds the shifts from a finer k-mesh and from spin–orbit coupling. The potentials at the atoms of an r²SCAN superlattice line up the two layers, whose middles are held while the interfaces relax, and the barriers are the mean of its two interfaces'."}, "check_against_measurements": {"summary": "The barrier for holes was compared with five measured junctions (Schafranek et al., 2011; Treske et al., 2015; Baniecki et al., 2017; Kim et al., 2019; Hoffmann et al., 2026), which are too few for a verdict. Two of the five are photoemission values that their authors think 0.3 and 0.4 eV too small, and two more junctions were left out since laboratories disagree. Its mean error was 0.58 eV in a value, more than the measured values' mean size of 0.34 eV, and 0.43 eV in a change between two junctions, which beats predicting no change (0.73 eV) only through one of the five. Two barriers calculated as 1.1 eV were measured as 0.16 and 0.30 eV, and one calculated as −0.54 eV as 0.15 eV. HSE06, which hadn't been chosen beforehand, did better on the same five, with 0.37 eV in a value and 0.16 eV in a change. The barrier for electrons did worse than predicting no change, with a mean error of 1.2 eV on six junctions, whose values were derived from valence offsets and gaps, or from tunnelling fits that their authors call underestimates (Kim et al., 2017 and 2019; Cho et al., 2021). Alloys and the gaps are unchecked.", "properties": {"barrier for holes": {"bar": "missed, with too few cases, an error in a change of 0.43 eV, against a bar of 0.35 and 0.73 for predicting no change, and an error in a value of 0.58 eV, against a bar of 0.17", "least_change_taken_as_resolved": "0.75 eV"}}, "failed": {"barrier for electrons": "an error in a change of 0.83 eV, against a bar of 0.13 and 0.27 for predicting no change"}}, "warnings": "An alloy is one small ordered cell, the interfaces are undoped, and the atoms don't vibrate. Whether a layer could be grown, or would relax its strain, separate or take another structure, is untested. Each bulk layer keeps a centre of inversion, so a ferroelectric is calculated unpolarised. The superlattice's free planes can polarise. In five junctions with a titanate, barring their moves in the plane changed the r²SCAN line-up by up to 0.05 eV. Relaxed in the DFT code's r²SCAN, eleven alloys' lattice constants lay from 0.1% below to 0.8% above the interpolated ones, so an alloy's strains can be out by that much. Two B cations in equal amounts are in rock-salt order, whose gap may be far from a random alloy's. The layers share an AO plane at one interface and a BO₂ plane at the other, and the barriers are the mean of the two. Those planes leave no charge even where the cations' valences differ, so any electron gas is left out.", "definitions": "The barrier for electrons is the second layer's conduction edge less the first's, and that for holes is the first's valence edge less the second's. Of the four methods, the last is the result, and the only one that the check against measurements speaks of. The substrate only sets the lattice in the plane. Strain is positive under tension, against a lattice that in an alloy is interpolated linearly between calculated ones.", "barriers_from_the_first_layer_into_the_second_eV": {"r²SCAN": {"electrons": -0.496, "holes": 0.231}, "HSE06": {"electrons": -0.542, "holes": 0.194}, "dielectric-dependent hybrid": {"electrons": -0.537, "holes": 0.207}, "that hybrid with spin–orbit coupling": {"electrons": -0.48, "holes": 0.241}}, "calculated_alignment": "staggered (type II)", "layers": [{"material": "K₀.₅Ag₀.₅TaO₃", "is_an_ordered_model_of_an_alloy": true, "strains_along_the_cell_vectors_in_the_plane_percent": [-0.55, -0.55], "principal_strains_in_the_plane_percent": [-0.55, -0.55], "strain_along_the_growth_percent": 0.65, "mean_bonds_A": {"Ta–O": 1.98}, "mean_B_O_B_angles_degrees": {"in the plane": 172.6, "across the plane": 173.2}, "electronic_permittivity_r2scan": 5.32, "share_of_exact_exchange": 0.188, "orbitals_of_the_edges_r2scan": {"valence": {"O 2p": 0.492, "Ag 4d": 0.508}, "conduction": {"Ta 5d": 1.0}}, "gap_eV": {"r²SCAN": 2.547, "HSE06": 3.552, "dielectric-dependent hybrid": 3.762, "that hybrid with spin–orbit coupling": 3.587}, "structure_before_relaxing_A": {"symbols": ["O", "O", "O", "O", "O", "O", "O", "O", "O", "O", "O", "O", "Ta", "Ta", "Ta", "Ta", "K", "Ag", "K", "Ag"], "cell": [[5.567, 0.0, 0.0], [0.0, 5.567, 0.0], [0.0, 0.0, 7.943422]], "positions": [[1.252575, 1.530925, -0.19858], [4.036075, 1.252575, 0.19858], [1.530925, 4.314425, -0.19858], [4.314425, 4.036075, 0.19858], [0.278358, 0.0, 1.985856], [2.505142, 2.7835, 1.985856], [1.252575, 1.530925, 4.170291], [4.036075, 1.252575, 3.773131], [1.530925, 4.314425, 4.170291], [4.314425, 4.036075, 3.773131], [-0.278358, 0.0, 5.957567], [3.061858, 2.7835, 5.957567], [0.0, 0.0, 0.0], [2.7835, 2.7835, 0.0], [0.0, 0.0, 3.971711], [2.7835, 2.7835, 3.971711], [2.7835, 0.0, 1.985856], [0.0, 2.7835, 1.985856], [2.7835, 0.0, 5.957567], [0.0, 2.7835, 5.957567]]}, "structure_after_relaxing_A": {"symbols": ["O", "O", "O", "O", "O", "O", "O", "O", "O", "O", "O", "O", "Ta", "Ta", "Ta", "Ta", "K", "Ag", "K", "Ag"], "cell": [[5.567, 0.0, 0.0], [0.0, 5.567, 0.0], [0.0, 0.0, 7.968323]], "positions": [[1.32381, 1.459682, 7.84765], [4.103613, 1.320099, 0.001509], [1.463387, 4.246901, 7.966814], [4.24319, 4.107318, 0.120672], [0.065264, 0.09763, 1.992081], [2.683281, 2.719729, 1.992081], [1.32381, 1.459682, 4.104833], [4.103613, 1.320099, 3.982652], [1.463387, 4.246901, 3.98567], [4.24319, 4.107318, 3.863489], [5.501736, -0.09763, 5.976242], [2.883719, 2.847271, 5.976242], [-0.0, 0.0, -0.0], [2.7835, 2.7835, -0.0], [-0.0, 0.0, 3.984161], [2.7835, 2.7835, 3.984161], [2.791262, -0.008533, 1.992081], [0.00559, 2.777223, 1.992081], [2.775738, 0.008533, 5.976242], [-0.00559, 2.789777, 5.976242]]}}, {"material": "KTa₀.₅Nb₀.₅O₃", "is_an_ordered_model_of_an_alloy": true, "strains_along_the_cell_vectors_in_the_plane_percent": [-1.42, -1.42], "principal_strains_in_the_plane_percent": [-1.42, -1.42], "strain_along_the_growth_percent": 0.55, "mean_bonds_A": {"Ta–O": 1.98, "Nb–O": 1.982}, "mean_B_O_B_angles_degrees": {"in the plane": 180.0, "across the plane": 180.0}, "electronic_permittivity_r2scan": 5.25, "share_of_exact_exchange": 0.19, "orbitals_of_the_edges_r2scan": {"valence": {"O 2p": 1.0}, "conduction": {"Ta 5d": 0.427, "Nb 4d": 0.569}}, "gap_eV": {"r²SCAN": 2.282, "HSE06": 3.204, "dielectric-dependent hybrid": 3.432, "that hybrid with spin–orbit coupling": 3.348}, "structure_before_relaxing_A": {"symbols": ["O", "O", "O", "O", "O", "O", "O", "O", "O", "O", "O", "O", "Ta", "Nb", "Nb", "Ta", "K", "K", "K", "K"], "cell": [[5.567, 0.0, 0.0], [0.0, 5.567, 0.0], [0.0, 0.0, 8.054661]], "positions": [[1.252575, 1.530925, -0.201368], [4.036075, 1.252575, 0.201368], [1.530925, 4.314425, -0.201368], [4.314425, 4.036075, 0.201368], [0.278348, 0.0, 2.013665], [2.505152, 2.7835, 2.013665], [1.252575, 1.530925, 4.228698], [4.036075, 1.252575, 3.825962], [1.530925, 4.314425, 4.228698], [4.314425, 4.036075, 3.825962], [-0.278348, 0.0, 6.040995], [3.061848, 2.7835, 6.040995], [0.0, 0.0, 0.0], [2.7835, 2.7835, 0.0], [0.0, 0.0, 4.02733], [2.7835, 2.7835, 4.02733], [2.7835, 0.0, 2.013665], [0.0, 2.7835, 2.013665], [2.7835, 0.0, 6.040995], [0.0, 2.7835, 6.040995]]}, "structure_after_relaxing_A": {"symbols": ["O", "O", "O", "O", "O", "O", "O", "O", "O", "O", "O", "O", "Ta", "Nb", "Nb", "Ta", "K", "K", "K", "K"], "cell": [[5.567, 0.0, 0.0], [0.0, 5.567, 0.0], [-8.7e-05, 0.0, 8.030036]], "positions": [[1.391841, 1.392244, 8.029934], [4.174718, 1.391893, 9.8e-05], [1.392195, 4.175107, 8.029938], [4.175071, 4.174756, 0.000102], [1.1e-05, -7.7e-05, 2.003218], [2.783446, 2.783423, 2.0118], [1.391174, 1.391607, 4.015116], [4.175385, 1.391256, 4.014916], [1.391528, 4.175744, 4.01512], [4.175739, 4.175393, 4.01492], [5.566902, 7.7e-05, 6.026818], [2.783467, 2.783577, 6.018236], [-0.0, -0.0, -0.0], [2.7835, 2.7835, -0.0], [-4.4e-05, -0.0, 4.015018], [2.783456, 2.7835, 4.015018], [2.783409, -3.9e-05, 2.007546], [4.7e-05, 2.783461, 2.007472], [2.783504, 3.9e-05, 6.02249], [-0.000134, 2.783539, 6.022564]]}}], "superlattice": {"thicknesses_A": {"K₀.₅Ag₀.₅TaO₃": 21.9, "KTa₀.₅Nb₀.₅O₃": 26.1}, "atoms_held": [1, 3, 6, 8, 11, 14, 17, 20, 23, 26, 29, 31, 34, 36, 39, 42, 45, 48, 51, 53, 56, 59, 63, 66, 70, 73, 76, 79, 82, 85, 89, 92, 95, 98, 102, 105, 108, 111, 115, 118], "structure_before_relaxing_A": {"symbols": ["O", "O", "O", "O", "O", "O", "O", "O", "O", "O", "O", "O", "O", "O", "O", "O", "O", "O", "O", "O", "O", "O", "O", "O", "O", "O", "O", "O", "O", "O", "O", "O", "O", "Ta", "Ta", "Ta", "Ta", "Ta", "Ta", "Ta", "Ta", "Ta", "Ta", "Ta", "K", "K", "K", "Ag", "Ag", "Ag", "K", "K", "Ag", "Ag", "Ag", "O", "O", "O", "O", "O", "O", "O", "O", "O", "O", "O", "O", "O", "O", "O", "O", "O", "O", "O", "O", "O", "O", "O", "O", "O", "O", "O", "O", "O", "O", "O", "O", "O", "O", "O", "O", "O", "O", "O", "Ta", "Ta", "Ta", "Nb", "Nb", "Nb", "Nb", "Nb", "Nb", "Nb", "Ta", "Ta", "Ta", "K", "K", "K", "K", "K", "K", "K", "K", "K", "K", "K", "K", "K"], "cell": [[5.567, 0.0, 0.0], [0.0, 5.567, 0.0], [-0.000283, 0.0, 48.010505]], "positions": [[1.323527, 1.459682, 47.889832], [1.32381, 1.459682, 7.84765], [1.32381, 1.459682, 15.815973], [4.103613, 1.320099, 7.969832], [4.103613, 1.320099, 15.938155], [1.463104, 4.246901, 48.008996], [1.463387, 4.246901, 7.966814], [1.463387, 4.246901, 15.935137], [4.24319, 4.107318, 8.088995], [4.24319, 4.107318, 16.057318], [0.065264, 0.09763, 1.992081], [0.065264, 0.09763, 9.960404], [0.065264, 0.09763, 17.928727], [2.683281, 2.719729, 1.992081], [2.683281, 2.719729, 9.960404], [2.683281, 2.719729, 17.928727], [1.32381, 1.459682, 4.104833], [1.32381, 1.459682, 12.073156], [1.32381, 1.459682, 20.041479], [4.103613, 1.320099, 3.982652], [4.103613, 1.320099, 11.950975], [4.103613, 1.320099, 19.919298], [1.463387, 4.246901, 3.98567], [1.463387, 4.246901, 11.953993], [1.463387, 4.246901, 19.922316], [4.24319, 4.107318, 3.863489], [4.24319, 4.107318, 11.831812], [4.24319, 4.107318, 19.800135], [5.501736, 5.46937, 5.976242], [5.501736, 5.46937, 13.944565], [2.883719, 2.847271, 5.976242], [2.883719, 2.847271, 13.944565], [2.883719, 2.847271, 21.912888], [-0.0, -0.0, 0.0], [-0.0, -0.0, 7.968323], [-0.0, -0.0, 15.936646], [2.7835, 2.7835, 7.968323], [2.7835, 2.7835, 15.936646], [-0.0, -0.0, 3.984161], [-0.0, -0.0, 11.952484], [-0.0, -0.0, 19.920807], [2.7835, 2.7835, 3.984161], [2.7835, 2.7835, 11.952484], [2.7835, 2.7835, 19.920807], [2.791262, 5.558467, 1.992081], [2.791262, 5.558467, 9.960404], [2.791262, 5.558467, 17.928727], [0.00559, 2.777223, 1.992081], [0.00559, 2.777223, 9.960404], [0.00559, 2.777223, 17.928727], [2.775738, 0.008533, 5.976242], [2.775738, 0.008533, 13.944565], [5.56141, 2.789777, 5.976242], [5.56141, 2.789777, 13.944565], [5.56141, 2.789777, 21.912888], [1.391906, 1.392244, 23.920295], [1.391819, 1.392244, 31.950331], [1.391732, 1.392244, 39.980367], [4.174696, 1.391893, 23.920495], [4.174609, 1.391893, 31.950531], [4.174522, 1.391893, 39.980567], [4.174718, 1.391893, 9.8e-05], [1.39226, 4.175107, 23.920299], [1.392173, 4.175107, 31.950335], [1.392086, 4.175107, 39.980371], [4.175049, 4.174756, 23.920499], [4.174962, 4.174756, 31.950535], [4.174875, 4.174756, 39.980571], [4.175071, 4.174756, 0.000102], [-1.1e-05, 5.566923, 25.923615], [-9.8e-05, 5.566923, 33.953651], [-0.000185, 5.566923, 41.983687], [2.783424, 2.783423, 25.932197], [2.783337, 2.783423, 33.962233], [2.78325, 2.783423, 41.992269], [1.391152, 1.391607, 27.935513], [1.391065, 1.391607, 35.965549], [1.390978, 1.391607, 43.995585], [4.175363, 1.391256, 27.935313], [4.175276, 1.391256, 35.965349], [4.175189, 1.391256, 43.995385], [1.391506, 4.175744, 27.935517], [1.391419, 4.175744, 35.965553], [1.391332, 4.175744, 43.995589], [4.175717, 4.175393, 27.935317], [4.17563, 4.175393, 35.965353], [4.175543, 4.175393, 43.995389], [-3.3e-05, 7.7e-05, 21.917179], [-0.00012, 7.7e-05, 29.947215], [-0.000207, 7.7e-05, 37.977251], [5.566706, 7.7e-05, 46.007287], [2.783445, 2.783577, 29.938633], [2.783358, 2.783577, 37.968669], [2.783271, 2.783577, 45.998705], [-2.2e-05, 0.0, 23.920397], [-0.000109, 0.0, 31.950433], [-0.000196, 0.0, 39.980469], [2.783478, 2.7835, 23.920397], [2.783391, 2.7835, 31.950433], [2.783304, 2.7835, 39.980469], [2.7835, 2.7835, 0.0], [-6.6e-05, 0.0, 27.935415], [-0.000153, 0.0, 35.965451], [-0.00024, 0.0, 43.995487], [2.783434, 2.7835, 27.935415], [2.783347, 2.7835, 35.965451], [2.78326, 2.7835, 43.995487], [2.783387, 5.566961, 25.927943], [2.7833, 5.566961, 33.957979], [2.783213, 5.566961, 41.988015], [2.5e-05, 2.783461, 25.927869], [-6.2e-05, 2.783461, 33.957905], [-0.000149, 2.783461, 41.987941], [2.783569, 3.9e-05, 21.912851], [2.783482, 3.9e-05, 29.942887], [2.783395, 3.9e-05, 37.972923], [2.783308, 3.9e-05, 46.002959], [-0.000156, 2.783539, 29.942961], [5.566757, 2.783539, 37.972997], [5.56667, 2.783539, 46.003033]]}, "structure_after_relaxing_A": {"symbols": ["O", "O", "O", "O", "O", "O", "O", "O", "O", "O", "O", "O", "O", "O", "O", "O", "O", "O", "O", "O", "O", "O", "O", "O", "O", "O", "O", "O", "O", "O", "O", "O", "O", "Ta", "Ta", "Ta", "Ta", "Ta", "Ta", "Ta", "Ta", "Ta", "Ta", "Ta", "K", "K", "K", "Ag", "Ag", "Ag", "K", "K", "Ag", "Ag", "Ag", "O", "O", "O", "O", "O", "O", "O", "O", "O", "O", "O", "O", "O", "O", "O", "O", "O", "O", "O", "O", "O", "O", "O", "O", "O", "O", "O", "O", "O", "O", "O", "O", "O", "O", "O", "O", "O", "O", "O", "Ta", "Ta", "Ta", "Nb", "Nb", "Nb", "Nb", "Nb", "Nb", "Nb", "Ta", "Ta", "Ta", "K", "K", "K", "K", "K", "K", "K", "K", "K", "K", "K", "K", "K"], "cell": [[5.567, 0.0, 0.0], [0.0, 5.567, 0.0], [-0.000283, 0.0, 48.010505]], "positions": [[1.395445, 1.391276, 47.966021], [1.32381, 1.459682, 7.84765], [1.328012, 1.456146, 15.832039], [4.103613, 1.320099, 7.969832], [4.108736, 1.323855, 15.938545], [1.399015, 4.182345, 47.999456], [1.463387, 4.246901, 7.966814], [1.460419, 4.242719, 15.936334], [4.24319, 4.107318, 8.088995], [4.240383, 4.110929, 16.044562], [0.035943, 0.052577, 1.990404], [0.065264, 0.09763, 9.960404], [0.04964, 0.074699, 17.93181], [2.730304, 2.750541, 1.992692], [2.683281, 2.719729, 9.960404], [2.708544, 2.736067, 17.930992], [1.330561, 1.453609, 4.068961], [1.32381, 1.459682, 12.073156], [1.331432, 1.45316, 20.000777], [4.110858, 1.324029, 3.981314], [4.103613, 1.320099, 11.950975], [4.111684, 1.329568, 19.927248], [1.460046, 4.240432, 3.983616], [1.463387, 4.246901, 11.953993], [1.454859, 4.240385, 19.929446], [4.24048, 4.110926, 3.896046], [4.24319, 4.107318, 11.831812], [4.235677, 4.116417, 19.853802], [5.510496, 5.480721, 5.976185], [5.501736, 5.46937, 13.944565], [2.872524, 2.839145, 5.977016], [2.883719, 2.847271, 13.944565], [2.829503, 2.812192, 21.918722], [0.004615, 0.000115, -0.003809], [0.0, 0.0, 7.968323], [-0.000507, -0.001729, 15.937892], [2.7835, 2.7835, 7.968323], [2.785838, 2.784632, 15.937837], [-0.000255, -0.003012, 3.983496], [0.0, 0.0, 11.952484], [0.001367, 0.00213, 19.927189], [2.787551, 2.784462, 3.984536], [2.7835, 2.7835, 11.952484], [2.781186, 2.782203, 19.92728], [2.788995, 5.562052, 1.979276], [2.791262, 5.558467, 9.960404], [2.78993, 5.561046, 17.934466], [0.007957, 2.780439, 1.990397], [0.00559, 2.777223, 9.960404], [0.00533, 2.776925, 17.930851], [2.776239, 0.007998, 5.973679], [2.775738, 0.008533, 13.944565], [5.562881, 2.788272, 5.977018], [5.56141, 2.789777, 13.944565], [5.561697, 2.786182, 21.918102], [1.388256, 1.396045, 23.892172], [1.391819, 1.392244, 31.950331], [1.391987, 1.392609, 39.978182], [4.173983, 1.391728, 23.923538], [4.174609, 1.391893, 31.950531], [4.174749, 1.392624, 39.979725], [4.174727, 1.391334, -0.00868], [1.392416, 4.176343, 23.921939], [1.392173, 4.175107, 31.950335], [1.391962, 4.175399, 39.979567], [4.169459, 4.181233, 23.951154], [4.174962, 4.174756, 31.950535], [4.174757, 4.175411, 39.981078], [4.183306, 4.170659, 0.028034], [0.010223, 5.574883, 25.920812], [-9.8e-05, 5.566923, 33.953651], [0.002295, 5.570121, 41.982084], [2.775661, 2.774499, 25.930478], [2.783337, 2.783423, 33.962233], [2.780979, 2.782295, 41.990485], [1.391461, 1.391417, 27.940022], [1.391065, 1.391607, 35.965549], [1.39155, 1.392368, 44.000865], [4.176019, 1.391231, 27.933581], [4.175276, 1.391256, 35.965349], [4.175976, 1.392754, 43.99254], [1.391615, 4.175451, 27.934167], [1.391419, 4.175744, 35.965553], [1.391319, 4.176764, 43.993331], [4.175942, 4.175553, 27.927674], [4.17563, 4.175393, 35.965353], [4.175742, 4.176812, 43.984936], [-0.02792, -0.041499, 21.921998], [-0.001337, -0.001433, 29.946298], [-0.000207, 7.7e-05, 37.977251], [5.555336, -0.00801, 46.004757], [2.785227, 2.784752, 29.937689], [2.783358, 2.783577, 37.968669], [2.794014, 2.795634, 45.995384], [-0.003277, -0.001516, 23.918014], [-0.000109, 0.0, 31.950433], [1.1e-05, 0.00065, 39.980055], [2.78488, 2.786532, 23.918149], [2.783391, 2.7835, 31.950433], [2.783166, 2.783839, 39.979987], [2.782542, 2.77796, -0.002927], [0.000881, 0.000408, 27.934075], [-0.000153, 0.0, 35.965451], [-0.000682, 0.000428, 43.993255], [2.783329, 2.782933, 27.934261], [2.783347, 2.7835, 35.965451], [2.784175, 2.785061, 43.993295], [2.783023, 5.56765, 25.928314], [2.7833, 5.566961, 33.957979], [2.783339, 5.567884, 41.986405], [8.5e-05, 2.783521, 25.92215], [-6.2e-05, 2.783461, 33.957905], [4.2e-05, 2.784231, 41.98668], [2.78014, 0.003638, 21.93285], [2.783682, -0.000161, 29.94234], [2.783395, 3.9e-05, 37.972923], [2.784529, -0.000252, 45.997556], [-1.3e-05, 2.783532, 29.942108], [5.566757, 2.783539, 37.972997], [5.567857, 2.784248, 46.003828]]}}, "run_times": ["r²SCAN relaxation of a strained layer in the DFT code, 4 runs (20 atoms): 25 to 65 s each on 16 vCPUs (AMD EPYC, Intel Xeon).", "r²SCAN bands and permittivity of a strained layer in the DFT code, 2 runs (20 atoms): 56 to 123 s each on 16 vCPUs (AMD EPYC, Intel Xeon).", "r²SCAN, HSE06, dielectric-dependent hybrid and spin–orbit levels of a strained layer in the DFT code, 2 runs (20 atoms): 109 to 152 s each on 16 vCPUs (AMD EPYC, Intel Xeon).", "r²SCAN relaxation of the superlattice (120 atoms): 419 s on 16 vCPUs (Intel Xeon)."]}